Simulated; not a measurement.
{"formula": "KHo2CuSe4", "space_group": "Cmcm", "property": "refractive index and optical absorption", "method": {"name": "r²SCAN+rVV10 by independent particles, moved to HSE06's gap, without excitons, local fields, phonons or spin–orbit coupling", "program": "our DFT code"}, "notes": ["The 4f electrons of Ho are held in the core, so every transition from or to them is missing, and the real crystal can absorb light below these onsets.", "The onsets share the error of HSE06's gap. In our tests on 80 compounds of Cu or Ag, HSE06 missed the measured gap by 0.35 eV on average, and was usually too narrow.", "Coordinates of k are in the reciprocal axes of the conventional cell.", "The remaining notes are on the crystal's structure and ground state.", "Ho is calculated as trivalent, with its 4f electrons held in the core, so their moment and levels are left out. Its PAW file is pslibrary's, regenerated with an added f projector that was set by agreement with VASP.", "r²SCAN+rVV10 puts Cu's and Ag's filled d levels too high, so such a compound's gap is typically 0.6 to 1.1 eV too narrow, and can close."], "caution": "Some of these results are doubtful; see the notes after them.", "values": {"refractive_index_at_long_wavelengths": 2.51, "electronic_permittivity": 6.3, "refractive_index_at_589_nm": 2.74, "refractive_index_at_589_nm_by_polarisation": {"along a": 2.75, "along b": 2.67, "along c": 2.8}, "birefringence_at_long_wavelengths": 0.107, "birefringence_at_589_nm": 0.122, "abbe_number": null, "onset_of_direct_absorption_at_1_per_μm_eV": 2.17, "onset_above_band_gap_eV": 0.5, "onset_of_direct_absorption_at_10_per_μm_eV": 3.45, "direct_absorption_at_589_nm_per_μm": 0.39, "efficiency_of_an_ideal_solar_cell_0.5_μm_thick_by_direct_absorption_percent": 12.3}, "structure": {"cell": {"a": 4.06, "b": 13.796, "c": 14.148}, "sites": [["K", "4c", 0, 0.1125, 0.25], ["Ho", "8f", 0, 0.3655, 0.0647], ["Cu", "4c", 0, 0.8399, 0.25], ["Se", "4a", 0, 0, 0], ["Se", "4c", 0, 0.4369, 0.25], ["Se", "8f", 0, 0.2664, 0.6122]], "relaxed_in": "r²SCAN+rVV10", "starting_structure": "a measured one from the Crystallography Open Database"}, "ground_state": {"method": "r²SCAN+rVV10", "program": "our DFT code", "energy_above_hull_meV_per_atom": 0, "magnetic_order_without_4f_moments": "none"}, "notes_on_the_results": {"notes": ["Every transition is moved up by 0.69 eV, which makes the least direct gap 1.91 eV, as in HSE06. The band gap in HSE06 is 1.67 eV, and without phonons nothing is absorbed between the two.", "The transition across r²SCAN+rVV10's least direct gap, at the zone-boundary point k = (0, 1, 0), is forbidden or nearly so: its Kane energy 2|p|²/m is under 0.01 eV. The first transition at that point whose mean Kane energy is 1 eV or more lies 1.50 eV higher.", "The polarisations' onsets lie close together: their spread, from where one reaches 1 per μm to where all do, is 0.02 eV.", "Up to 9 eV, the mean ε₂, smoothed, has peaks of 0.38 at 2.4 eV, 9.8 at 4.2 eV, 7.2 at 6.1 eV and 7.2 at 8.2 eV.", "Light of 589 nm lies above the direct gap, so the index there is the real part of a complex one, which we haven't tested and which can change fast with the wavelength. The mean index rises by 0.1230 from 656 to 486 nm, for an Abbe number of 14.2, which doesn't count, since the crystal absorbs at or near those wavelengths.", "Sunlight (AM1.5G) offers 23.3 mA/cm² above the band gap of 1.67 eV, of which a film 500 nm thick on a mirror, with no reflection at its front, absorbs 9.9 by direct transitions. With only the radiative loss of a perfect absorber with that gap, a film's efficiency would be 12.3%."], "on_the_method": {"known_error": "We have no test with 4f electrons held in the core, and in our tests on 54 other crystals with direct gaps over 1.2 eV, it missed the refractive index measured below the gap by 3% on average."}}, "run_times": {"this_property": ["Our DFT code, HSE06 single point with band energies (16 atoms, 40 k-points, bands at 2 k-points): 2.6 min on 32 vCPUs (AMD EPYC).", "Our DFT code, r²SCAN+rVV10 single point with independent-particle optics, 2 runs (16 atoms, 48 k-points): 60 s (1 k-point for the optics, 44 empty bands) and 12 min (93 empty bands) on 4 vCPUs (AMD EPYC).", "Together these used 2.3 vCPU-hours."]}}